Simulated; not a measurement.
{"formula": "C8H10O4", "space_group": "P2_1/c", "property": "effective masses", "method": {"name": "r²SCAN+rVV10 without spin–orbit coupling or phonons, as the bare bands' conductivity masses, averaged over each edge's carriers at 300 K", "program": "The DFT code and BoltzTraP2 26.3.1"}, "notes": ["A carrier's mass is the harmonic mean over directions.", "The distance to the next band is the least at one k-point, among the states within 0.1 eV of the edge.", "The remaining notes are on the crystal's structure and ground state.", "In a crystal of molecules, the gap in r²SCAN+rVV10 was typically 35 to 45% narrower than by G₀W₀ in our tests."], "caution": "Some of these results are doubtful; see the notes after them.", "structure": {"cell": {"a": 3.637, "b": 8.041, "c": 12.985, "beta": 98.8}, "sites": [["C", "4e", -0.0011, 0.0107, 0.4451], ["C", "4e", 0.1278, 0.1419, 0.395], ["C", "4e", 0.1132, 0.1383, 0.2794], ["C", "4e", 0.2923, 0.2039, 0.944], ["H", "4e", 0.0437, 0.7446, 0.257], ["H", "4e", 0.1147, 0.0908, 0.6045], ["H", "4e", -0.0163, 0.4752, 0.7458], ["H", "4e", 0.3791, 0.0651, 0.0648], ["H", "4e", 0.3916, 0.1485, 0.2585], ["O", "4e", 0.2577, 0.1754, 0.0417], ["O", "4e", 0.4509, 0.1051, 0.8922]], "relaxed_in": "r²SCAN+rVV10", "starting_structure": "a measured one from the Crystallography Open Database"}, "values": {"electron_mass_mₑ": 2.7, "electron_masses_by_direction_mₑ": {"at 2° from a": 1.4, "along b": 2.7, "at 2° from the normal to the ab plane": 43}, "electron_density_of_states_mass_mₑ": 3.6, "effective_density_of_conduction_states_at_300_K_per_cm3": 1.7e+20, "conduction_bottom_at": "Γ", "distance_to_the_next_conduction_band_eV": 0.0, "hole_mass_mₑ": 6.2, "hole_masses_by_direction_mₑ": {"at 4° from a": 2.7, "along b": 14, "at 4° from the normal to the ab plane": 25}, "hole_density_of_states_mass_mₑ": 5.9, "effective_density_of_valence_states_at_300_K_per_cm3": 3.6e+20, "valence_top_at": "Γ", "distance_to_the_next_valence_band_eV": 0.0}, "ground_state": {"method": "r²SCAN+rVV10", "program": "dft", "energy_above_hull_meV_per_atom": 173, "magnetic_order": "none"}, "notes_on_the_results": {"notes": ["The remaining notes are on the crystal's structure and ground state.", "Its volume ends 9% smaller and its cell's a ends 7% shorter than in the measured structure from which it began. The calculation leaves out thermal and zero-point expansion."], "on_the_method": {"known_error": "We have no test on crystals of molecules or on bands as narrow as its holes', whose masses depend strongly on the functional, and whose real carriers often hop as small polarons."}}, "run_times": {"this_property": ["r²SCAN+rVV10 single point with band energies, 5 runs (44 atoms, 36 k-points): from 6 s (bands at 151 k-points) to 29 s (bands at 320 k-points) on 16 vCPUs, summing to 83 s.", "BoltzTraP2, band interpolation and Boltzmann transport (44 atoms, 4 bands, 435 irreducible k-points): 6 s on 4 vCPUs (AMD EPYC).", "Together these used 23 vCPU-minutes."]}}